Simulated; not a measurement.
{"formula": "B2O3", "space_group": "Cmc2_1", "property": "point defect", "of": {"defect": "N on O's site", "site": ["O", "8b", 0.2091, 0.1304, 0.3505]}, "method": {"name": "r²SCAN supercell at one k-point, searched from several starting structures in PBEsol, corrected for its size, and set against HSE06's band edges", "program": "VASP 6.6.1, with our DFT code for the band edges and the permittivity, and pydefect 0.10.1 for the correction", "known_error": "Twenty-four acceptors' levels were 0.26 eV from measured ones on average, and mostly too deep; formation energies were 0.5 eV off for Schottky and Frenkel pairs, nearly all in halides, and a like calculation of neutral oxygen vacancies was 0.8 eV off."}, "notes": ["The remaining notes are on the crystal's structure and ground state.", "The measured crystal that matches it was made under high pressure, and may be only metastable at normal pressure.", "A real form can lie above another if it is made at high pressure or temperature. DFT can also misrank two forms, as r²SCAN puts rutile above anatase, and hcp Co above bcc.", "The gap in r²SCAN is typically 20 to 30% too narrow, by our tests."], "caution": "Some of these results are doubtful; see the notes after them.", "structure": {"cell": {"a": 7.809, "b": 4.617, "c": 4.132}, "sites": [["B", "8b", 0.1651, 0.1591, 0], ["O", "4a", 0, 0.2453, 0.9325], ["O", "8b", 0.2091, 0.1304, 0.3505]], "relaxed_in": "r²SCAN", "starting_structure": "a measured one from the Crystallography Open Database"}, "values": {"host_band_gap_eV": 10.64, "stable_charges": [0, -1], "further_charges_may_be_stable": true, "transition_levels": [{"charges": "0/-1", "above_valence_band_eV": 3.2, "below_conduction_band_eV": 7.44}], "formation_energy_with_fermi_level_at_valence_band_top_eV": {"0": 2.06, "-1": 5.26}, "formation_energy_with_fermi_level_in_mid_gap_eV": -0.06, "growth_for_these_energies": {"favours_the_defect": "most", "chemical_potentials_from_elements_at_0_K_eV": {"N": -1.03, "O": -3.07}, "in_equilibrium_with": ["N₂ gas at 1000 K and 1 bar", "solid BN from the Materials Project"]}, "unpaired_electrons": {"0": 1, "-1": 0}, "capture_of_a_carrier": {"charge_before": 0, "captures": "electron", "zero_phonon_line_eV": 7.44, "relaxation_energy_eV": 1.34, "mean_phonon_energy_meV": 138, "huang_rhys_factor": 9.7, "classical_barrier_to_nonradiative_capture_eV": 6.92, "emission_peak_if_radiative_eV": 6.1, "emission_width_at_300_K_eV": 1.02}}, "ground_state": {"method": "r²SCAN", "program": "our DFT code", "energy_above_hull_meV_per_atom": 11, "magnetic_order": "none"}, "notes_on_the_results": {"notes": ["Charges from +1 to −1 were calculated, in a supercell of 120 atoms whose images lie 10.0 Å apart. There, at one mean-value k-point, away from Γ, VASP relaxed ten defect structures with PBEsol, and then, with r²SCAN, the best at each charge that the defect held. A relaxation stops, often at its first step in the second functional, once it is predicted to gain under 4 meV more in the first or 8 meV in the second, and that gain is counted. One that runs out of steps may have up to 50 meV left. The size correction (after Kumagai and Oba) uses a static permittivity of 6.1 to 6.3 by axis. Of two sites it is on the one that is lowest at a charge of −1, by 1.78 eV in PBEsol. Its other charges were started only there, and on another site its levels may differ.", "Aligned by the mean electrostatic potential, HSE06's valence-band top lies 0.94 eV below r²SCAN's, and its conduction-band bottom 0.34 eV above r²SCAN's, whose gap is 9.35 eV with the supercell's settings. Unless it is said below, a deep level stays put while those edges move, so its depth changes by that edge's shift.", "At a charge of −1, it has 3 B at 1.45 Å, where O had 3 B at 1.51 Å. At a charge of 0, with one unpaired electron and 70% of the atoms' spin on one N, it has 3 B at 1.52 Å, where O had 3 B at 1.51 Å. At a charge of +1, it has 3 B at 1.51 to 1.54 Å, where O had 3 B at 1.51 Å.", "At a charge of 0 the defect can capture an electron from the conduction-band bottom, which frees 7.44 eV. The atoms then move, by 1.0 amu^½ Å in mass-weighted distance, and give 1.34 eV to phonons, so the emission peaks at 6.10 eV. Of that relaxation, 0.39 eV is the correction for the cell's size, mostly for the ions' polarisation beyond it. The motion and its forces are only those within the cell. By the forces that set off that motion, the phonons' mean energy is 138 meV, and so the Huang–Rhys factor is 9.7. That makes the band 1.01 eV wide at half its height in the cold, and 1.02 eV at 300 K. The two states' parabolas cross 6.9 eV up, which is the classical barrier to capture without light. Any error in HSE06's gap passes into these energies. Stiff modes rule the phonons' mean energy, so the Huang–Rhys factor is a lower bound. The electron is taken from its band's edge, though by this method it first traps itself in this crystal, by 2.28 eV, which would lower the zero-phonon line by as much. In our tests in GaN, this method's emission peaks were 0.15 to 0.9 eV too low.", "At a charge of +1, but for the move of the valence-band top to HSE06's, holes are bound hardly more deeply than in the perfect crystal, if at all, and may lie on the host. So that charge isn't counted. Whether a charge more positive than 0 is stable isn't known, since that turns on an energy that this method can't give.", "These numbers aren't settled, and are only for information. With the Fermi level at the valence-band top, the formation energy came out at 1.62 eV at a charge of +1. Counted from the valence-band top, the runs put the level (+1/0) at 0.45 eV.", "N₂ and O₂ are taken as no richer than at 1000 K and 1 bar, and all else is at 0 K. With the Fermi level less than 5.38 eV below the conduction-band bottom its energy is below zero, so it would form until it had pushed the Fermi level back.", "Only the nearest neighbours are listed, so longer bonds may be left out. HSE06 often makes so wide a gap too narrow, by a few tenths of an eV or, in the widest, by over 2 eV, so levels may lie further from one edge or both than is given, and one just inside the true gap may be missed. The edges' error also passes into the formation energies of charged states, and of those with a shallow or localised carrier.", "The remaining notes are on the crystal's structure and ground state.", "The crystal lies 11 meV per atom above another structure of this formula, a measured one (COD 1510796) in space group P3_121."]}, "run_times": {"this_property": ["Our DFT code, r²SCAN single point (10 atoms, 120 k-points): 6 s on 4 vCPUs (AMD EPYC).", "Our DFT code, HSE06 single point with band energies (10 atoms, 64 k-points, bands at 4 k-points): 16 s on 16 vCPUs (AMD EPYC).", "Our DFT code, r²SCAN single point with band energies (10 atoms, 7×7×7 k-mesh, bands at 4 k-points): 8 s on 4 vCPUs (AMD EPYC).", "Our DFT code, r²SCAN DFPT Γ-point phonons, permittivity and Born charges with their ground state (10 atoms, 120 k-points, further k-points of its own for the field's response): 11 s on 16 vCPUs (AMD EPYC).", "pydefect, finite-size charge corrections, 11 runs: 2 to 3 s each on 4 vCPUs, summing to 29 s.", "Its runs, timed or not, include those on the perfect crystal, and any on an element, but not those behind its hull of competing phases."]}}